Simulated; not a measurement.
{"material": "amorphous Ta₀.₇Ti₀.₃O₂.₃₅ on 4H-SiC", "family": "amorphous insulators on GaN and silicon carbide", "design": {"channel": "4H-SiC", "host": "Ta", "guest": "Ti", "share": 0.3, "nitrogen": 0}, "what": "one periodic stack of amorphous Ta₀.₇Ti₀.₃O₂.₃₅ and 4H-SiC(0001), with two interfaces", "formula": "Ta20Ti8C120H24O78Si120", "method": "Quenched from the melt with the learned potential PET-MAD, and partly relaxed in r²SCAN with the channel's inner planes held. The barriers use this stack's line-up, HSE06 edges for the channel, and dielectric-dependent PBE0 edges for the vibrating glass. The channel is two mirrored halves, whose backs are capped with hydrogen and face each other across a gap.", "check_against_measurements": {"summary": "Barriers for holes were compared with 18 photoemission values from three groups, mostly of simple oxides on GaN. A change of insulator within one group's values was 0.63 eV off, against 1.03 eV for predicting no change, but among the metal oxides alone it was hardly better than predicting no change. Barriers for electrons failed the same check (1.6 eV off, no better than no change), and oxynitrides, the interface's own dipole and the other properties are unchecked.", "properties": {"barrier for holes": {"bar": "missed, with an error in a change of 0.63 eV, where 0.5 was allowed and predicting no change gives 1.03", "least_change_taken_as_resolved": "0.65 eV"}}, "failed": {"barrier for electrons": "an error in a change of 1.63 eV, against a bar of 0.50 and 1.60 for predicting no change"}}, "known_limit": "Against 12 measured cases on GaN and SiC, ten of this method's conduction edges were within about 0.8 eV, as often high as low. MgO's was about 3 eV too low, and that of an oxide of Al and Ti 1.5 eV too high. So a change in the barrier for electrons between insulators was no better than predicting none.", "caveats": ["By our own rule, a cell is partly crystallised if its cations' strongest Bragg peak is over half a perfect crystal's. Glassy ones have 0.15 to 0.4 of it, and some lie between.", "The hybrid's gaps of these glasses can miss those of real films by about 2 eV either way. Silica's is 9.9 eV against a measured 8.9 (Afanas'ev and Stesmans, 2000), and MgO's barriers on GaN are 2.3 eV for holes and 0.1 for electrons, against a measured 1.2 and 2.8 (Supardan and colleagues, 2019)."], "quench_ps": 13.8, "partly_crystallised": false, "strongest_bragg_peak_of_the_cations": 0.327, "barriers_ev": {"electrons": -0.343, "holes": 2.402}, "r2scan_gap_at_one_k_point_ev": 1.228, "largest_force_left_ev_angstrom": 0.511, "structure_from_learned_potential": {"lattice_angstrom": [[9.228, 5.328, 0.0], [-9.228, 5.328, 0.0], [0.0, 0.0, 45.596]], "sites_fractional": [["Si", 0.0001, 0.4994, 0.6008], ["Si", 0.1654, 0.8408, 0.6021], ["Si", 0.0001, 0.0029, 0.5997], ["Si", 0.1682, 0.3397, 0.6005], ["Si", 0.3324, 0.6699, 0.6023], ["Si", 0.3315, 0.1707, 0.6012], ["Si", 0.5083, 0.5081, 0.6021], ["Si", 0.671, 0.8338, 0.6012], ["Si", 0.4968, 0.9995, 0.6014], ["Si", 0.6687, 0.3355, 0.6], ["Si", 0.8347, 0.6677, 0.5984], ["Si", 0.832, 0.1699, 0.6014], ["C", 0.1665, 0.6714, 0.5885], ["C", 0.3327, 0.0039, 0.5874], ["C", 0.1669, 0.1717, 0.587], ["C", 0.3377, 0.5058, 0.5883], ["C", 0.5012, 0.8338, 0.5885], ["C", 0.5003, 0.3366, 0.5883], ["C", 0.6689, 0.6696, 0.5856], ["C", 0.8332, 0.0032, 0.5877], ["C", 0.6639, 0.1657, 0.5872], ["C", 0.8356, 0.5007, 0.5862], ["C", 0.0013, 0.8368, 0.5864], ["C", 0.0002, 0.3344, 0.5866], ["Si", 0.1666, 0.6677, 0.5464], ["Si", 0.3332, 0.0007, 0.546], ["Si", 0.1667, 0.1677, 0.5457], ["Si", 0.3345, 0.5015, 0.5463], ["Si", 0.5, 0.8329, 0.5464], ["Si", 0.4998, 0.3339, 0.5463], ["Si", 0.6665, 0.6671, 0.5453], ["Si", 0.8331, 0.0005, 0.546], ["Si", 0.6658, 0.1661, 0.5459], ["Si", 0.8339, 0.4998, 0.5454], ["Si", 0.0006, 0.834, 0.5455], ["Si", 0.9998, 0.3332, 0.5457], ["C", 0.1667, 0.5, 0.5321], ["C", 0.3333, 0.8333, 0.5321], ["C", 0.1667, 1.0, 0.5321], ["C", 0.3333, 0.3333, 0.5321], ["C", 0.5, 0.6667, 0.5321], ["C", 0.5, 0.1667, 0.5321], ["C", 0.6667, 0.5, 0.5321], ["C", 0.8333, 0.8333, 0.5321], ["C", 0.6667, 1.0, 0.5321], ["C", 0.8333, 0.3333, 0.5321], ["C", 0.0, 0.6667, 0.5321], ["C", 0.0, 0.1667, 0.5321], ["Si", 0.1667, 0.5, 0.4906], ["Si", 0.3333, 0.8333, 0.4906], ["Si", 0.1667, 1.0, 0.4906], ["Si", 0.3333, 0.3333, 0.4906], ["Si", 0.5, 0.6667, 0.4906], ["Si", 0.5, 0.1667, 0.4906], ["Si", 0.6667, 0.5, 0.4906], ["Si", 0.8333, 0.8333, 0.4906], ["Si", 0.6667, 1.0, 0.4906], ["Si", 0.8333, 0.3333, 0.4906], ["Si", 0.0, 0.6667, 0.4906], ["Si", 0.0, 0.1667, 0.4906], ["C", 0.1667, 0.6667, 0.4767], ["C", 0.3333, 0.0, 0.4767], ["C", 0.1667, 0.1667, 0.4767], ["C", 0.3333, 0.5, 0.4767], ["C", 0.5, 0.8333, 0.4767], ["C", 0.5, 0.3333, 0.4767], ["C", 0.6667, 0.6667, 0.4767], ["C", 0.8333, 0.0, 0.4767], ["C", 0.6667, 0.1667, 0.4767], ["C", 0.8333, 0.5, 0.4767], ["C", 0.0, 0.8333, 0.4767], ["C", 0.0, 0.3333, 0.4767], ["Si", 0.1667, 0.6667, 0.4353], ["Si", 0.3333, 0.0, 0.4353], ["Si", 0.1667, 0.1667, 0.4353], ["Si", 0.3333, 0.5, 0.4353], ["Si", 0.5, 0.8333, 0.4353], ["Si", 0.5, 0.3333, 0.4353], ["Si", 0.6667, 0.6667, 0.4353], ["Si", 0.8333, 0.0, 0.4353], ["Si", 0.6667, 0.1667, 0.4353], ["Si", 0.8333, 0.5, 0.4353], ["Si", 0.0, 0.8333, 0.4353], ["Si", 0.0, 0.3333, 0.4353], ["C", 1.0, 0.5, 0.4217], ["C", 0.1667, 0.8333, 0.4217], ["C", 0.0, 0.0, 0.4217], ["C", 0.1667, 0.3333, 0.4217], ["C", 0.3333, 0.6667, 0.4217], ["C", 0.3333, 0.1667, 0.4217], ["C", 0.5, 0.5, 0.4217], ["C", 0.6667, 0.8333, 0.4217], ["C", 0.5, 1.0, 0.4217], ["C", 0.6667, 0.3333, 0.4217], ["C", 0.8333, 0.6667, 0.4217], ["C", 0.8333, 0.1667, 0.4217], ["Si", 1.0, 0.5, 0.3801], ["Si", 0.1667, 0.8333, 0.3801], ["Si", 0.0, 0.0, 0.3801], ["Si", 0.1667, 0.3333, 0.3801], ["Si", 0.3333, 0.6667, 0.3801], ["Si", 0.3333, 0.1667, 0.3801], ["Si", 0.5, 0.5, 0.3801], ["Si", 0.6667, 0.8333, 0.3801], ["Si", 0.5, 1.0, 0.3801], ["Si", 0.6667, 0.3333, 0.3801], ["Si", 0.8333, 0.6667, 0.3801], ["Si", 0.8333, 0.1667, 0.3801], ["C", 0.1667, 0.6667, 0.3663], ["C", 0.3333, 0.0, 0.3663], ["C", 0.1667, 0.1667, 0.3663], ["C", 0.3333, 0.5, 0.3663], ["C", 0.5, 0.8333, 0.3663], ["C", 0.5, 0.3333, 0.3663], ["C", 0.6667, 0.6667, 0.3663], ["C", 0.8333, 0.0, 0.3663], ["C", 0.6667, 0.1667, 0.3663], ["C", 0.8333, 0.5, 0.3663], ["C", 0.0, 0.8333, 0.3663], ["C", 0.0, 0.3333, 0.3663], ["H", 0.1667, 0.6667, 0.3428], ["H", 0.3333, 0.0, 0.3428], ["H", 0.1667, 0.1667, 0.3428], ["H", 0.3333, 0.5, 0.3428], ["H", 0.5, 0.8333, 0.3428], ["H", 0.5, 0.3333, 0.3428], ["H", 0.6667, 0.6667, 0.3428], ["H", 0.8333, 0.0, 0.3428], ["H", 0.6667, 0.1667, 0.3428], ["H", 0.8333, 0.5, 0.3428], ["H", 0.0, 0.8333, 0.3428], ["H", 0.0, 0.3333, 0.3428], ["Si", 0.0045, 0.5113, 0.9967], ["Si", 0.1646, 0.8368, 0.9997], ["Si", 0.0034, 0.0076, 0.9997], ["Si", 0.1686, 0.3393, 0.0], ["Si", 0.3357, 0.6759, 0.0012], ["Si", 0.3327, 0.1722, 0.9993], ["Si", 0.5044, 0.5087, 0.9987], ["Si", 0.6651, 0.8365, 0.9998], ["Si", 0.5006, 0.0042, 0.0014], ["Si", 0.6645, 0.3346, 0.9988], ["Si", 0.8322, 0.6736, 0.9997], ["Si", 0.8325, 0.1727, 0.9984], ["C", 0.1668, 0.6714, 0.014], ["C", 0.333, 0.0046, 0.0132], ["C", 0.168, 0.1725, 0.0145], ["C", 0.3352, 0.5061, 0.013], ["C", 0.5024, 0.8395, 0.0148], ["C", 0.5003, 0.3383, 0.0128], ["C", 0.6671, 0.6724, 0.0146], ["C", 0.8339, 0.0055, 0.0122], ["C", 0.6677, 0.1709, 0.0141], ["C", 0.8338, 0.504, 0.0117], ["C", 0.9999, 0.8391, 0.0137], ["C", 0.0, 0.3399, 0.0117], ["Si", 0.1661, 0.667, 0.055], ["Si", 0.333, 0.0008, 0.0549], ["Si", 0.167, 0.1676, 0.0553], ["Si", 0.3338, 0.5008, 0.0548], ["Si", 0.5006, 0.8343, 0.0556], ["Si", 0.5002, 0.3344, 0.0546], ["Si", 0.6666, 0.6675, 0.0552], ["Si", 0.8334, 0.001, 0.0545], ["Si", 0.6672, 0.1675, 0.0552], ["Si", 0.8336, 0.5006, 0.0541], ["Si", 0.9999, 0.8343, 0.055], ["Si", 0.9997, 0.3347, 0.0542], ["C", 0.1667, 0.5, 0.0689], ["C", 0.3333, 0.8333, 0.0689], ["C", 0.1667, 1.0, 0.0689], ["C", 0.3333, 0.3333, 0.0689], ["C", 0.5, 0.6667, 0.0689], ["C", 0.5, 0.1667, 0.0689], ["C", 0.6667, 0.5, 0.0689], ["C", 0.8333, 0.8333, 0.0689], ["C", 0.6667, 1.0, 0.0689], ["C", 0.8333, 0.3333, 0.0689], ["C", 0.0, 0.6667, 0.0689], ["C", 0.0, 0.1667, 0.0689], ["Si", 0.1667, 0.5, 0.1104], ["Si", 0.3333, 0.8333, 0.1104], ["Si", 0.1667, 1.0, 0.1104], ["Si", 0.3333, 0.3333, 0.1104], ["Si", 0.5, 0.6667, 0.1104], ["Si", 0.5, 0.1667, 0.1104], ["Si", 0.6667, 0.5, 0.1104], ["Si", 0.8333, 0.8333, 0.1104], ["Si", 0.6667, 1.0, 0.1104], ["Si", 0.8333, 0.3333, 0.1104], ["Si", 0.0, 0.6667, 0.1104], ["Si", 0.0, 0.1667, 0.1104], ["C", 0.1667, 0.6667, 0.1243], ["C", 0.3333, 0.0, 0.1243], ["C", 0.1667, 0.1667, 0.1243], ["C", 0.3333, 0.5, 0.1243], ["C", 0.5, 0.8333, 0.1243], ["C", 0.5, 0.3333, 0.1243], ["C", 0.6667, 0.6667, 0.1243], ["C", 0.8333, 0.0, 0.1243], ["C", 0.6667, 0.1667, 0.1243], ["C", 0.8333, 0.5, 0.1243], ["C", 0.0, 0.8333, 0.1243], ["C", 0.0, 0.3333, 0.1243], ["Si", 0.1667, 0.6667, 0.1657], ["Si", 0.3333, 0.0, 0.1657], ["Si", 0.1667, 0.1667, 0.1657], ["Si", 0.3333, 0.5, 0.1657], ["Si", 0.5, 0.8333, 0.1657], ["Si", 0.5, 0.3333, 0.1657], ["Si", 0.6667, 0.6667, 0.1657], ["Si", 0.8333, 0.0, 0.1657], ["Si", 0.6667, 0.1667, 0.1657], ["Si", 0.8333, 0.5, 0.1657], ["Si", 0.0, 0.8333, 0.1657], ["Si", 0.0, 0.3333, 0.1657], ["C", 1.0, 0.5, 0.1793], ["C", 0.1667, 0.8333, 0.1793], ["C", 0.0, 0.0, 0.1793], ["C", 0.1667, 0.3333, 0.1793], ["C", 0.3333, 0.6667, 0.1793], ["C", 0.3333, 0.1667, 0.1793], ["C", 0.5, 0.5, 0.1793], ["C", 0.6667, 0.8333, 0.1793], ["C", 0.5, 1.0, 0.1793], ["C", 0.6667, 0.3333, 0.1793], ["C", 0.8333, 0.6667, 0.1793], ["C", 0.8333, 0.1667, 0.1793], ["Si", 1.0, 0.5, 0.2209], ["Si", 0.1667, 0.8333, 0.2209], ["Si", 0.0, 0.0, 0.2209], ["Si", 0.1667, 0.3333, 0.2209], ["Si", 0.3333, 0.6667, 0.2209], ["Si", 0.3333, 0.1667, 0.2209], ["Si", 0.5, 0.5, 0.2209], ["Si", 0.6667, 0.8333, 0.2209], ["Si", 0.5, 1.0, 0.2209], ["Si", 0.6667, 0.3333, 0.2209], ["Si", 0.8333, 0.6667, 0.2209], ["Si", 0.8333, 0.1667, 0.2209], ["C", 0.1667, 0.6667, 0.2347], ["C", 0.3333, 0.0, 0.2347], ["C", 0.1667, 0.1667, 0.2347], ["C", 0.3333, 0.5, 0.2347], ["C", 0.5, 0.8333, 0.2347], ["C", 0.5, 0.3333, 0.2347], ["C", 0.6667, 0.6667, 0.2347], ["C", 0.8333, 0.0, 0.2347], ["C", 0.6667, 0.1667, 0.2347], ["C", 0.8333, 0.5, 0.2347], ["C", 0.0, 0.8333, 0.2347], ["C", 0.0, 0.3333, 0.2347], ["H", 0.1667, 0.6667, 0.2582], ["H", 0.3333, 0.0, 0.2582], ["H", 0.1667, 0.1667, 0.2582], ["H", 0.3333, 0.5, 0.2582], ["H", 0.5, 0.8333, 0.2582], ["H", 0.5, 0.3333, 0.2582], ["H", 0.6667, 0.6667, 0.2582], ["H", 0.8333, 0.0, 0.2582], ["H", 0.6667, 0.1667, 0.2582], ["H", 0.8333, 0.5, 0.2582], ["H", 0.0, 0.8333, 0.2582], ["H", 0.0, 0.3333, 0.2582], ["O", 0.3108, 0.4051, 0.7958], ["Ta", 0.1359, 0.7, 0.9323], ["O", 0.0581, 0.3607, 0.792], ["Ta", 0.7854, 0.9328, 0.7742], ["O", 0.8242, 0.1819, 0.6368], ["O", 0.5236, 0.5305, 0.9635], ["O", 0.1882, 0.334, 0.8525], ["Ta", 0.1637, 0.2199, 0.7836], ["O", 0.0807, 0.8184, 0.7307], ["O", 0.685, 0.5585, 0.8065], ["Ti", 0.7977, 0.3114, 0.6611], ["O", 0.1462, 0.8738, 0.799], ["O", 0.8782, 0.731, 0.6864], ["O", 0.6519, 0.827, 0.9636], ["O", 0.1517, 0.828, 0.9645], ["O", 0.1019, 0.1182, 0.6896], ["O", 0.8414, 0.8197, 0.9135], ["Ta", 0.9574, 0.4211, 0.7667], ["O", 0.5402, 0.5324, 0.6374], ["Ti", 0.303, 0.6932, 0.7585], ["Ta", 0.2967, 0.0326, 0.8316], ["Ta", 0.0074, 0.1894, 0.7158], ["O", 0.0119, 0.0033, 0.6355], ["O", 0.159, 0.2856, 0.7421], ["O", 0.6864, 0.3415, 0.6354], ["O", 0.5988, 0.6445, 0.694], ["O", 0.8689, 0.0169, 0.7328], ["O", 0.8159, 0.1751, 0.9616], ["Ta", 0.1962, 0.1919, 0.8758], ["O", 0.3457, 0.2954, 0.9067], ["Ta", 0.1532, 0.4808, 0.6654], ["Ta", 0.6249, 0.6457, 0.8359], ["O", 0.8207, 0.6856, 0.9645], ["O", 0.8663, 0.4701, 0.6844], ["O", 0.3414, 0.8812, 0.7555], ["Ti", 0.9381, 0.8085, 0.8827], ["Ta", 0.4705, 0.1734, 0.704], ["O", 0.8597, 0.5334, 0.7386], ["O", 0.018, 0.7137, 0.9035], ["O", 0.9569, 0.0733, 0.79], ["O", 0.0769, 0.1608, 0.9072], ["O", 0.6876, 0.8224, 0.637], ["O", 0.4253, 0.6352, 0.7435], ["O", 0.2053, 0.1378, 0.8174], ["O", 0.6248, 0.2485, 0.9047], ["O", 0.2938, 0.4873, 0.6916], ["Ti", 0.158, 0.0371, 0.66], ["O", 0.1703, 0.865, 0.6382], ["O", 0.6504, 0.3048, 0.9634], ["O", 0.1228, 0.5711, 0.7442], ["O", 0.6315, 0.2, 0.6851], ["O", 0.513, 0.1623, 0.7427], ["Ta", 0.9711, 0.6493, 0.7043], ["O", 0.3182, 0.1739, 0.9634], ["O", 0.7625, 0.7698, 0.8604], ["O", 0.5803, 0.494, 0.7477], ["O", 0.0234, 0.5376, 0.961], ["O", 0.908, 0.2854, 0.7373], ["O", 0.5693, 0.4637, 0.8581], ["O", 0.9973, 0.314, 0.6836], ["Ta", 0.4424, 0.7997, 0.9303], ["O", 0.3086, 0.1666, 0.6372], ["Ti", 0.7026, 0.6822, 0.6571], ["O", 0.4393, 0.3282, 0.7015], ["O", 0.9535, 0.5869, 0.7908], ["O", 0.1503, 0.6657, 0.6827], ["O", 0.1709, 0.3317, 0.9638], ["Ti", 0.1943, 0.9217, 0.7602], ["O", 0.1775, 0.3667, 0.6362], ["O", 0.8142, 0.7701, 0.7606], ["O", 0.2509, 0.8491, 0.8452], ["O", 0.3734, 0.1691, 0.8632], ["O", 0.0026, 0.4815, 0.6366], ["Ta", 0.2443, 0.4965, 0.825], ["O", 0.0221, 0.0321, 0.9638], ["O", 0.5348, 0.7019, 0.9134], ["O", 0.5087, 0.0055, 0.9649], ["O", 0.3197, 0.877, 0.921], ["O", 0.6069, 0.9885, 0.9161], ["O", 0.6546, 0.5196, 0.9144], ["O", 0.8314, 0.6643, 0.6338], ["Ta", 0.0785, 0.6903, 0.8251], ["O", 0.2672, 0.6549, 0.7971], ["O", 0.3133, 0.6707, 0.6393], ["O", 0.9444, 0.6941, 0.8479], ["Ta", 0.4572, 0.5164, 0.717], ["O", 0.2272, 0.1081, 0.761], ["O", 0.4309, 0.6171, 0.8398], ["Ta", 0.3373, 0.8449, 0.6662], ["Ta", 0.7551, 0.5788, 0.7681], ["O", 0.2509, 0.6294, 0.9153], ["O", 0.7452, 0.3198, 0.7799], ["Ta", 0.6761, 0.6858, 0.9378], ["O", 0.0901, 0.9876, 0.8664], ["O", 0.3077, 0.0071, 0.6858], ["O", 0.6635, 0.0164, 0.7716], ["O", 0.1039, 0.5394, 0.8412], ["O", 0.6787, 0.806, 0.8051], ["O", 0.4573, 0.0951, 0.8068], ["O", 0.3467, 0.7027, 0.9661], ["Ta", 0.6536, 0.1513, 0.9393], ["Ta", 0.5388, 0.3589, 0.8932], ["O", 0.4534, 0.8547, 0.6939], ["Ti", 0.1691, 0.1844, 0.9448], ["Ti", 0.5928, 0.1395, 0.7766], ["O", 0.4727, 0.9739, 0.6369]]}, "structure_after_r2scan": {"lattice_angstrom": [[9.228, 5.328, 0.0], [-9.228, 5.328, 0.0], [0.0, 0.0, 45.596]], "sites_fractional": [["Si", 0.0013, 0.4944, 0.6016], ["Si", 0.165, 0.8323, 0.601], ["Si", 0.9971, 0.996, 0.6002], ["Si", 0.1659, 0.3321, 0.5999], ["Si", 0.3322, 0.6648, 0.6014], ["Si", 0.3255, 0.1618, 0.6022], ["Si", 0.5011, 0.4995, 0.6004], ["Si", 0.6662, 0.83, 0.6011], ["Si", 0.4961, 0.996, 0.6], ["Si", 0.6668, 0.3311, 0.6009], ["Si", 0.8325, 0.6633, 0.5997], ["Si", 0.8315, 0.1663, 0.6019], ["C", 0.1658, 0.6649, 0.588], ["C", 0.3309, 0.999, 0.5872], ["C", 0.1635, 0.1648, 0.5871], ["C", 0.334, 0.4999, 0.5875], ["C", 0.4991, 0.8301, 0.5876], ["C", 0.4969, 0.3293, 0.5888], ["C", 0.6665, 0.665, 0.5861], ["C", 0.8311, 0.9987, 0.5882], ["C", 0.6637, 0.1632, 0.5874], ["C", 0.8351, 0.4974, 0.5875], ["C", 0.9991, 0.8305, 0.5869], ["C", 0.999, 0.3299, 0.5867], ["Si", 0.1662, 0.6662, 0.5461], ["Si", 0.3328, 0.0002, 0.5459], ["Si", 0.166, 0.1663, 0.5458], ["Si", 0.3337, 0.5005, 0.5458], ["Si", 0.4998, 0.8323, 0.5459], ["Si", 0.4991, 0.3321, 0.5463], ["Si", 0.6666, 0.6666, 0.5453], ["Si", 0.8328, 0.0, 0.5462], ["Si", 0.6661, 0.166, 0.5459], ["Si", 0.8341, 0.4995, 0.5459], ["Si", 0.0, 0.8327, 0.5456], ["Si", 0.9995, 0.3324, 0.5457], ["C", 0.1667, 0.5, 0.5321], ["C", 0.3333, 0.8333, 0.5321], ["C", 0.1667, 1.0, 0.5321], ["C", 0.3333, 0.3333, 0.5321], ["C", 0.5, 0.6667, 0.5321], ["C", 0.5, 0.1667, 0.5321], ["C", 0.6667, 0.5, 0.5321], ["C", 0.8333, 0.8333, 0.5321], ["C", 0.6667, 1.0, 0.5321], ["C", 0.8333, 0.3333, 0.5321], ["C", 0.0, 0.6667, 0.5321], ["C", 0.0, 0.1667, 0.5321], ["Si", 0.1667, 0.5, 0.4906], ["Si", 0.3333, 0.8333, 0.4906], ["Si", 0.1667, 1.0, 0.4906], ["Si", 0.3333, 0.3333, 0.4906], ["Si", 0.5, 0.6667, 0.4906], ["Si", 0.5, 0.1667, 0.4906], ["Si", 0.6667, 0.5, 0.4906], ["Si", 0.8333, 0.8333, 0.4906], ["Si", 0.6667, 1.0, 0.4906], ["Si", 0.8333, 0.3333, 0.4906], ["Si", 0.0, 0.6667, 0.4906], ["Si", 0.0, 0.1667, 0.4906], ["C", 0.1667, 0.6667, 0.4767], ["C", 0.3333, 0.0, 0.4767], ["C", 0.1667, 0.1667, 0.4767], ["C", 0.3333, 0.5, 0.4767], ["C", 0.5, 0.8333, 0.4767], ["C", 0.5, 0.3333, 0.4767], ["C", 0.6667, 0.6667, 0.4767], ["C", 0.8333, 0.0, 0.4767], ["C", 0.6667, 0.1667, 0.4767], ["C", 0.8333, 0.5, 0.4767], ["C", 0.0, 0.8333, 0.4767], ["C", 0.0, 0.3333, 0.4767], ["Si", 0.1667, 0.6667, 0.4353], ["Si", 0.3333, 0.0, 0.4353], ["Si", 0.1667, 0.1667, 0.4353], ["Si", 0.3333, 0.5, 0.4353], ["Si", 0.5, 0.8333, 0.4353], ["Si", 0.5, 0.3333, 0.4353], ["Si", 0.6667, 0.6667, 0.4353], ["Si", 0.8333, 0.0, 0.4353], ["Si", 0.6667, 0.1667, 0.4353], ["Si", 0.8333, 0.5, 0.4353], ["Si", 0.0, 0.8333, 0.4353], ["Si", 0.0, 0.3333, 0.4353], ["C", 1.0, 0.5, 0.4217], ["C", 0.1667, 0.8333, 0.4217], ["C", 0.0, 0.0, 0.4217], ["C", 0.1667, 0.3333, 0.4217], ["C", 0.3333, 0.6667, 0.4217], ["C", 0.3333, 0.1667, 0.4217], ["C", 0.5, 0.5, 0.4217], ["C", 0.6667, 0.8333, 0.4217], ["C", 0.5, 1.0, 0.4217], ["C", 0.6667, 0.3333, 0.4217], ["C", 0.8333, 0.6667, 0.4217], ["C", 0.8333, 0.1667, 0.4217], ["Si", 1.0, 0.5, 0.3801], ["Si", 0.1667, 0.8333, 0.3801], ["Si", 0.0, 0.0, 0.3801], ["Si", 0.1667, 0.3333, 0.3801], ["Si", 0.3333, 0.6667, 0.3801], ["Si", 0.3333, 0.1667, 0.3801], ["Si", 0.5, 0.5, 0.3801], ["Si", 0.6667, 0.8333, 0.3801], ["Si", 0.5, 1.0, 0.3801], ["Si", 0.6667, 0.3333, 0.3801], ["Si", 0.8333, 0.6667, 0.3801], ["Si", 0.8333, 0.1667, 0.3801], ["C", 0.1667, 0.6667, 0.3663], ["C", 0.3333, 0.0, 0.3663], ["C", 0.1667, 0.1667, 0.3663], ["C", 0.3333, 0.5, 0.3663], ["C", 0.5, 0.8333, 0.3663], ["C", 0.5, 0.3333, 0.3663], ["C", 0.6667, 0.6667, 0.3663], ["C", 0.8333, 0.0, 0.3663], ["C", 0.6667, 0.1667, 0.3663], ["C", 0.8333, 0.5, 0.3663], ["C", 0.0, 0.8333, 0.3663], ["C", 0.0, 0.3333, 0.3663], ["H", 0.1667, 0.6667, 0.3428], ["H", 0.3333, 0.0, 0.3428], ["H", 0.1667, 0.1667, 0.3428], ["H", 0.3333, 0.5, 0.3428], ["H", 0.5, 0.8333, 0.3428], ["H", 0.5, 0.3333, 0.3428], ["H", 0.6667, 0.6667, 0.3428], ["H", 0.8333, 0.0, 0.3428], ["H", 0.6667, 0.1667, 0.3428], ["H", 0.8333, 0.5, 0.3428], ["H", 0.0, 0.8333, 0.3428], ["H", 0.0, 0.3333, 0.3428], ["Si", 0.0033, 0.5048, 0.9982], ["Si", 0.1635, 0.8314, 0.9997], ["Si", 0.0017, 0.0023, 0.0004], ["Si", 0.1676, 0.3348, 0.0005], ["Si", 0.3337, 0.6716, 0.0019], ["Si", 0.3316, 0.1672, 0.9999], ["Si", 0.5024, 0.5028, 0.9995], ["Si", 0.6628, 0.8305, 0.9999], ["Si", 0.5, 0.9999, 0.0019], ["Si", 0.6635, 0.3294, 0.9992], ["Si", 0.8308, 0.6687, 0.0001], ["Si", 0.8331, 0.1681, 0.9996], ["C", 0.1656, 0.6673, 0.0146], ["C", 0.3321, 1.0, 0.0132], ["C", 0.1669, 0.1684, 0.0148], ["C", 0.3342, 0.5023, 0.0131], ["C", 0.5013, 0.8352, 0.015], ["C", 0.4996, 0.3338, 0.013], ["C", 0.6657, 0.6678, 0.0147], ["C", 0.832, 0.0, 0.0124], ["C", 0.6673, 0.1668, 0.0145], ["C", 0.8326, 0.4997, 0.0119], ["C", 0.9991, 0.8345, 0.0136], ["C", 0.9998, 0.3354, 0.0125], ["Si", 0.1659, 0.6665, 0.0553], ["Si", 0.3328, 0.9998, 0.055], ["Si", 0.1668, 0.1669, 0.0555], ["Si", 0.3336, 0.5002, 0.055], ["Si", 0.5006, 0.8337, 0.0557], ["Si", 0.5, 0.3335, 0.0547], ["Si", 0.6664, 0.6668, 0.0554], ["Si", 0.8328, 0.9997, 0.0547], ["Si", 0.667, 0.1668, 0.0554], ["Si", 0.8331, 0.4997, 0.0543], ["Si", 0.9998, 0.8335, 0.055], ["Si", 0.9998, 0.3338, 0.0546], ["C", 0.1667, 0.5, 0.0689], ["C", 0.3333, 0.8333, 0.0689], ["C", 0.1667, 1.0, 0.0689], ["C", 0.3333, 0.3333, 0.0689], ["C", 0.5, 0.6667, 0.0689], ["C", 0.5, 0.1667, 0.0689], ["C", 0.6667, 0.5, 0.0689], ["C", 0.8333, 0.8333, 0.0689], ["C", 0.6667, 1.0, 0.0689], ["C", 0.8333, 0.3333, 0.0689], ["C", 0.0, 0.6667, 0.0689], ["C", 0.0, 0.1667, 0.0689], ["Si", 0.1667, 0.5, 0.1104], ["Si", 0.3333, 0.8333, 0.1104], ["Si", 0.1667, 1.0, 0.1104], ["Si", 0.3333, 0.3333, 0.1104], ["Si", 0.5, 0.6667, 0.1104], ["Si", 0.5, 0.1667, 0.1104], ["Si", 0.6667, 0.5, 0.1104], ["Si", 0.8333, 0.8333, 0.1104], ["Si", 0.6667, 1.0, 0.1104], ["Si", 0.8333, 0.3333, 0.1104], ["Si", 0.0, 0.6667, 0.1104], ["Si", 0.0, 0.1667, 0.1104], ["C", 0.1667, 0.6667, 0.1243], ["C", 0.3333, 0.0, 0.1243], ["C", 0.1667, 0.1667, 0.1243], ["C", 0.3333, 0.5, 0.1243], ["C", 0.5, 0.8333, 0.1243], ["C", 0.5, 0.3333, 0.1243], ["C", 0.6667, 0.6667, 0.1243], ["C", 0.8333, 0.0, 0.1243], ["C", 0.6667, 0.1667, 0.1243], ["C", 0.8333, 0.5, 0.1243], ["C", 0.0, 0.8333, 0.1243], ["C", 0.0, 0.3333, 0.1243], ["Si", 0.1667, 0.6667, 0.1657], ["Si", 0.3333, 0.0, 0.1657], ["Si", 0.1667, 0.1667, 0.1657], ["Si", 0.3333, 0.5, 0.1657], ["Si", 0.5, 0.8333, 0.1657], ["Si", 0.5, 0.3333, 0.1657], ["Si", 0.6667, 0.6667, 0.1657], ["Si", 0.8333, 0.0, 0.1657], ["Si", 0.6667, 0.1667, 0.1657], ["Si", 0.8333, 0.5, 0.1657], ["Si", 0.0, 0.8333, 0.1657], ["Si", 0.0, 0.3333, 0.1657], ["C", 1.0, 0.5, 0.1793], ["C", 0.1667, 0.8333, 0.1793], ["C", 0.0, 0.0, 0.1793], ["C", 0.1667, 0.3333, 0.1793], ["C", 0.3333, 0.6667, 0.1793], ["C", 0.3333, 0.1667, 0.1793], ["C", 0.5, 0.5, 0.1793], ["C", 0.6667, 0.8333, 0.1793], ["C", 0.5, 1.0, 0.1793], ["C", 0.6667, 0.3333, 0.1793], ["C", 0.8333, 0.6667, 0.1793], ["C", 0.8333, 0.1667, 0.1793], ["Si", 1.0, 0.5, 0.2209], ["Si", 0.1667, 0.8333, 0.2209], ["Si", 0.0, 0.0, 0.2209], ["Si", 0.1667, 0.3333, 0.2209], ["Si", 0.3333, 0.6667, 0.2209], ["Si", 0.3333, 0.1667, 0.2209], ["Si", 0.5, 0.5, 0.2209], ["Si", 0.6667, 0.8333, 0.2209], ["Si", 0.5, 1.0, 0.2209], ["Si", 0.6667, 0.3333, 0.2209], ["Si", 0.8333, 0.6667, 0.2209], ["Si", 0.8333, 0.1667, 0.2209], ["C", 0.1667, 0.6667, 0.2347], ["C", 0.3333, 0.0, 0.2347], ["C", 0.1667, 0.1667, 0.2347], ["C", 0.3333, 0.5, 0.2347], ["C", 0.5, 0.8333, 0.2347], ["C", 0.5, 0.3333, 0.2347], ["C", 0.6667, 0.6667, 0.2347], ["C", 0.8333, 0.0, 0.2347], ["C", 0.6667, 0.1667, 0.2347], ["C", 0.8333, 0.5, 0.2347], ["C", 0.0, 0.8333, 0.2347], ["C", 0.0, 0.3333, 0.2347], ["H", 0.1667, 0.6667, 0.2582], ["H", 0.3333, 0.0, 0.2582], ["H", 0.1667, 0.1667, 0.2582], ["H", 0.3333, 0.5, 0.2582], ["H", 0.5, 0.8333, 0.2582], ["H", 0.5, 0.3333, 0.2582], ["H", 0.6667, 0.6667, 0.2582], ["H", 0.8333, 0.0, 0.2582], ["H", 0.6667, 0.1667, 0.2582], ["H", 0.8333, 0.5, 0.2582], ["H", 0.0, 0.8333, 0.2582], ["H", 0.0, 0.3333, 0.2582], ["O", 0.2983, 0.3457, 0.797], ["Ta", 0.1384, 0.6795, 0.934], ["O", 0.0482, 0.3293, 0.7954], ["Ta", 0.7886, 0.8887, 0.7742], ["O", 0.8281, 0.1829, 0.6373], ["O", 0.5189, 0.5182, 0.964], ["O", 0.1739, 0.2773, 0.8521], ["Ta", 0.1714, 0.1567, 0.7848], ["O", 0.1444, 0.8012, 0.7344], ["O", 0.6925, 0.5244, 0.8052], ["Ti", 0.8112, 0.3213, 0.6607], ["O", 0.195, 0.8408, 0.7975], ["O", 0.9684, 0.7811, 0.6877], ["O", 0.6432, 0.8129, 0.9636], ["O", 0.1504, 0.8159, 0.9645], ["O", 0.0904, 0.1045, 0.6892], ["O", 0.8374, 0.7953, 0.9134], ["Ta", 0.974, 0.4, 0.7675], ["O", 0.5185, 0.5155, 0.6364], ["Ti", 0.324, 0.6306, 0.7606], ["Ta", 0.3276, 0.0036, 0.832], ["Ta", 0.9884, 0.1555, 0.7179], ["O", 0.9996, 0.9846, 0.6358], ["O", 0.1324, 0.2186, 0.7455], ["O", 0.6852, 0.3379, 0.6366], ["O", 0.6239, 0.6016, 0.6935], ["O", 0.8522, 0.9753, 0.7326], ["O", 0.8225, 0.1695, 0.9628], ["Ta", 0.1952, 0.1481, 0.8773], ["O", 0.3498, 0.262, 0.9063], ["Ta", 0.1663, 0.4632, 0.6662], ["Ta", 0.6237, 0.603, 0.8344], ["O", 0.815, 0.676, 0.9648], ["O", 0.8792, 0.4861, 0.6834], ["O", 0.3896, 0.8196, 0.7574], ["Ti", 0.9307, 0.7669, 0.8845], ["Ta", 0.4799, 0.1118, 0.7026], ["O", 0.9014, 0.5376, 0.739], ["O", 0.0061, 0.6721, 0.9056], ["O", 0.9638, 0.0133, 0.7908], ["O", 0.0823, 0.1439, 0.9078], ["O", 0.6655, 0.8128, 0.6373], ["O", 0.4346, 0.5613, 0.7437], ["O", 0.202, 0.0745, 0.821], ["O", 0.6452, 0.2411, 0.9049], ["O", 0.3147, 0.4643, 0.6896], ["Ti", 0.1404, 0.0151, 0.6617], ["O", 0.1729, 0.8416, 0.6375], ["O", 0.6502, 0.2951, 0.9637], ["O", 0.1431, 0.5224, 0.7449], ["O", 0.6639, 0.2027, 0.6884], ["O", 0.4921, 0.0858, 0.7432], ["Ta", 0.0088, 0.6545, 0.7045], ["O", 0.3169, 0.1658, 0.964], ["O", 0.7577, 0.7213, 0.86], ["O", 0.5941, 0.441, 0.7447], ["O", 0.0229, 0.5232, 0.9624], ["O", 0.8965, 0.2498, 0.7387], ["O", 0.5769, 0.4232, 0.8562], ["O", 0.0109, 0.314, 0.6862], ["Ta", 0.4484, 0.7946, 0.9316], ["O", 0.2932, 0.1447, 0.6378], ["Ti", 0.6737, 0.6622, 0.6544], ["O", 0.4351, 0.2673, 0.7028], ["O", 0.9714, 0.5524, 0.7927], ["O", 0.1782, 0.6537, 0.6841], ["O", 0.1692, 0.3244, 0.9643], ["Ti", 0.2721, 0.903, 0.7608], ["O", 0.1779, 0.3505, 0.6358], ["O", 0.808, 0.7245, 0.7604], ["O", 0.2705, 0.8229, 0.8476], ["O", 0.3825, 0.1306, 0.8645], ["O", 0.0103, 0.4759, 0.6376], ["Ta", 0.2347, 0.443, 0.8268], ["O", 0.0188, 0.0232, 0.9645], ["O", 0.5346, 0.693, 0.9135], ["O", 0.5123, 0.9988, 0.9653], ["O", 0.3217, 0.8637, 0.9214], ["O", 0.6132, 0.9801, 0.9174], ["O", 0.6414, 0.4995, 0.9138], ["O", 0.8201, 0.6594, 0.6356], ["Ta", 0.1006, 0.6622, 0.826], ["O", 0.278, 0.6066, 0.7989], ["O", 0.3212, 0.6659, 0.6386], ["O", 0.9679, 0.6758, 0.8468], ["Ta", 0.4694, 0.4595, 0.7136], ["O", 0.2645, 0.0805, 0.7642], ["O", 0.4249, 0.5579, 0.8407], ["Ta", 0.3325, 0.8391, 0.6627], ["Ta", 0.7599, 0.5304, 0.7669], ["O", 0.2549, 0.6154, 0.9165], ["O", 0.748, 0.314, 0.7758], ["Ta", 0.6676, 0.6664, 0.9379], ["O", 0.0854, 0.9452, 0.8732], ["O", 0.2906, 0.986, 0.6826], ["O", 0.6945, 0.0066, 0.7761], ["O", 0.1155, 0.5097, 0.8444], ["O", 0.6707, 0.7637, 0.8043], ["O", 0.4887, 0.0714, 0.8063], ["O", 0.3397, 0.6969, 0.9666], ["Ta", 0.6622, 0.1444, 0.9406], ["Ta", 0.5438, 0.3331, 0.8928], ["O", 0.4642, 0.9145, 0.6933], ["Ti", 0.1668, 0.1747, 0.946], ["Ti", 0.6175, 0.1207, 0.7755], ["O", 0.4736, 0.971, 0.6358]]}, "definitions": "The barrier for holes is the channel's valence edge less the insulator's, and that for electrons is the insulator's conduction edge less the channel's. By our own rule, the glass's valence edge passes over one filled level for every 20 anions, which in oxides usually puts it 0.2 to 0.7 eV under the highest, and with nitrogen can put it further. Its conduction edge passes over up to as many empty levels that are spread over fewer than ten atoms.", "run_times": ["r²SCAN and HSE06 on the channel's crystal (8 atoms): 8 s on 16 vCPUs (Intel Xeon).", "melt, quench and vibrations of the glass with PET-MAD, 6 runs (97 atoms): 1,392 to 2,177 s each on 4 vCPUs (AMD EPYC).", "r²SCAN relaxation of the glass in the DFT code, 6 runs (97 atoms): 193 to 1,051 s each on 16 vCPUs (AMD EPYC, Intel Xeon).", "levels of the glass in the DFT code, once with HSE06 and twice with dielectric-dependent PBE0, 6 runs (97 atoms): 262 to 552 s each on 16 vCPUs (AMD EPYC, Intel Xeon).", "melt and quench of the insulator on the channel with PET-MAD, 10 runs (274 atoms): 732 to 4,322 s each on 16 vCPUs (AMD EPYC, Intel Xeon).", "r²SCAN relaxation of the stack in the DFT code, 10 runs (370 atoms): 212 to 464 s each on 16 vCPUs (AMD EPYC)."]}